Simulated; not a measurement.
{"step": "Al(C2H5)3F* + TiF3* → Al(C2H5)2F* + Ti(C2H5)F3*", "face": "Al₃Ti(110)", "about": "Part of a network of reactions for the thermal atomic layer deposition of Al3Ti on itself. The slab was cut from the crystal at rev-vdW-DF2's lattice (a = 3.833, c = 8.610 Å), and is 8.1 Å thick, with its lowest 57% of atoms held and Al outermost. In rev-vdW-DF2 it had the lowest surface energy of 23 endings of 9 low-index faces that aren't polar, each in its smallest cell, at chemical potentials midway between those of the film's equilibria with its two neighbouring solids. In rev-vdW-DF2's tests of this slab with Cl, CO and an adatom, a finer k-mesh than the energies' moved an energy of adsorption by up to 0.03 eV (1.9%), a wider cell (where the site was the same) by 0.007 eV (0.5%), and more held layers by 0.07 eV (4.5%), where the percentages are of those energies' mean size.", "method": "Plane-wave PAW DFT in our DFT code. rev-vdW-DF2 made the structures and vibrations, from starts that learned potentials proposed, and r²SCAN+rVV10, optB88-vdW and RPBE are single points on those structures. optB88-vdW is close kin to rev-vdW-DF2, so their agreement shows little, and RPBE has no dispersion, so it binds large fragments too weakly. A star marks what is adsorbed. Each fragment is alone in its cell on a clean face, where a film that grows is crowded and rough. Energies are electronic, with no zero-point energy unless they say so. The slab is Al88Ti24, with its lowest 64 atoms held, in a cell of 1.87 nm² by 27.5 Å, with a dipole correction. Its k-mesh is 2×2 shifted for structures and 2×2 shifted for energies, which are extrapolated from a Gaussian smearing of 0.2 eV. Each energy had a search for lower electronic states. rev-vdW-DF2's also tested for a magnet, and the other methods have spin only where it found one. Wavenumbers are with the slab held still, so by the reduced mass the stretch of a bond to one of its atoms is too low, by up to about half where that atom is much the lighter. Reactants and products are each at their lowest found, and apart, from runs that aren't among those timed here. Atoms count as bonded within 1.22 times the sum of their covalent radii plus 0.1 Å, and hollows of different stacking aren't told apart.", "search": "The learned potential PET-MAD began 18 scans and 40 guesses with the bonds half made, and refined the lowest, which it also tried at 24 other places. Another learned potential climbed from 32 copies of the lowest tops. DFT tried 4 of the lowest paths, and a lower one may exist. Moves between sites and conformers are taken to be faster than the step. One calculator jumped between all these structures, which is the likely cause of any warning on its trajectory's energy.", "known_errors": ["Against 15 barriers of small molecules on Ru, Rh, Ir and NiAl, derived from measurements (three are those of functionals that match molecular beams, one of them RPBE), the mean absolute error was 0.41 eV (46% of the mean size) in rev-vdW-DF2, 0.50 (55%) in r²SCAN+rVV10, 0.35 (39%) in optB88-vdW and 0.16 (18%) in RPBE. On average rev-vdW-DF2 put the 7 from the gas 0.56 eV (77%) too low, the 5 splittings on the surface 0.29 eV (31%) too low and the 3 recombinations 0.28 eV (22%) too high. In rev-vdW-DF2, 29 differences between them of over 0.2 eV (0.87 on average) were 58% off, and 86% had the right sign. So rev-vdW-DF2 missed our pass mark (0.2 eV and 25%, with differences under 50% off and 85% right in sign). RPBE met it. Trends between faces are barely tested. No measured case had a halogen, a precursor or a large ligand, or was on Mo or a silicide.", "In all 26 whole reactions that were checked against tabulated enthalpies (of metal halides, carbonyls and RuO₄), all four methods put the way from the gaseous precursor to the film too far uphill, by a mean 1.6 to 1.9 eV a molecule (47% to 57% of the mean size). Their spread doesn't show this error, and how it's shared among the steps is unknown.", "A random 162 steps were searched again on PET-MAD alone, about three times as hard and from another seed. In rev-vdW-DF2 its top was over 0.1 eV lower (about 14% of a typical barrier) in 24, and that much higher in 11. Only 10 of the lower ones were converged saddles that lead to the products, and those were at most 0.5 eV lower.", "As a test of the program alone, VASP made r²SCAN+rVV10 single points on the same structures for 1099 steps of smaller fragments without spin. Its barriers differed from our DFT code's by a mean 0.004 eV (0.6% of their mean size), and by at most 0.03."], "outcome": "In DFT a rough band between a minimum of the reactants and one of the products showed no saddle above both, so the top is the highest minimum on it.", "top_above_the_reactants_eV": {"rev-vdW-DF2": 0.09, "r²SCAN+rVV10": 0.17, "optB88-vdW": 0.11, "RPBE": 0.34, "range": "0.25 eV, 141% of their mean size (0.08 eV without RPBE)"}, "reaction_energy_eV": {"rev-vdW-DF2": -0.82, "r²SCAN+rVV10": -0.82, "optB88-vdW": -0.69, "RPBE": -0.48, "range": "0.34 eV, 48% of their mean size (0.13 eV without RPBE)", "signs": "agree"}, "rates": {"about": "By transition-state theory, at kT/h over the highest in free energy of the top and the two sides, with no tunnelling, diffusion or count of equivalent paths. Where two fragments meet, a constant is per site, and is to be multiplied by both coverages. The adsorbate's atoms vibrate harmonically on a rigid slab, with imaginary modes and those under 50 cm⁻¹ raised to that, which understates the entropy of what is loosely bound.", "°C": [200, 300, 400], "forward": {"rev-vdW-DF2_zero_point_change_to_the_top_eV": 0.03, "rev-vdW-DF2_prefactor_over_the_top_at_300_°C_per_s": "3.1e+12", "log10_rate_constant_per_s": {"rev-vdW-DF2": [11.2, 11.4, 11.7], "r²SCAN+rVV10": [10.3, 10.7, 11.0], "optB88-vdW": [10.9, 11.3, 11.5], "RPBE": [8.4, 9.2, 9.7], "range": [2.8, 2.2, 2.0], "range_without_RPBE": [0.9, 0.7, 0.7]}}, "backward": {"rev-vdW-DF2_zero_point_change_to_the_top_eV": 0.01, "rev-vdW-DF2_prefactor_over_the_top_at_300_°C_per_s": "2.7e+13", "log10_rate_constant_per_s": {"rev-vdW-DF2": [3.6, 5.4, 6.6], "r²SCAN+rVV10": [2.7, 4.7, 6.0], "optB88-vdW": [4.7, 6.3, 7.4], "RPBE": [4.5, 6.1, 7.3], "range": [2.0, 1.6, 1.4], "range_without_RPBE": [2.0, 1.6, 1.4]}}}, "in_rev-vdW-DF2": {"apart": {"Al(C2H5)3F*": "F to 1 Al", "TiF3*": "Ti to 4 Al and 1 Ti; F to 1 Al (×3)", "Al(C2H5)2F*": "Al to 2 Al and 1 Ti; F to 1 Al", "Ti(C2H5)F3*": "Ti to 4 Al and 1 Ti; C to 1 Al; F to 1 Al (×3)"}, "along_the_path": {"before": {"eV_against_the_top_on_the_structures_mesh": 0.0, "parting_Al1–C16_Å": 2.44, "forming_C16–Ti24_Å": 3.31, "bonded": "C to 1 Al; F to 1 Al (×4); Ti to 4 Al and 1 Ti"}, "top": {"eV_against_the_top_on_the_structures_mesh": 0.0, "parting_Al1–C16_Å": 2.44, "forming_C16–Ti24_Å": 3.31, "bonded": "C to 1 Al; F to 1 Al (×4); Ti to 4 Al and 1 Ti"}, "after": {"eV_against_the_top_on_the_structures_mesh": -0.53, "parting_Al1–C16_Å": 3.67, "forming_C16–Ti24_Å": 2.2, "bonded": "Al to 1 Al; C to 1 Al; F to 1 Al (×4); Ti to 4 Al and 1 Ti"}}, "at_the_top": {"bonds_to_the_slab_Å": {"C16–Al(s)": [2.13], "F23–Al(s)": [1.96], "Ti24–Ti(s)": [2.57], "Ti24–Al(s)": [2.81, 2.85, 2.86, 3.0], "F25–Al(s)": [1.91], "F26–Al(s)": [1.87], "F27–Al(s)": [1.91]}, "own_bonds_Å": {"Al1–C2": 1.97, "C2–C5": 1.54, "Al1–C9": 1.97, "C9–C12": 1.54, "Al1–C16": 2.44, "C16–C19": 1.53, "Al1–F23": 1.79, "Ti24–F25": 1.99, "Ti24–F26": 1.99, "Ti24–F27": 1.98}, "bader_charge_e": -2.3, "bader_charges_e": {"Al1": 2.3, "C2": -0.67, "C5": 0.03, "C9": -0.67, "C12": 0.03, "C16": -0.69, "C19": 0.02, "F23": -0.96, "Ti24": 1.15, "F25": -0.86, "F26": -0.85, "F27": -0.85}, "work_function_eV": {"clean": 4.31, "with_it": 3.99}, "d_band_centre_of_the_bonded_atoms_when_clean_eV": 1.23, "largest_move_of_a_slab_atom_Å": 0.19, "wavenumbers_cm-1": "41 45 54 64 72 81 85 106 111 119 124 130 144 151 157 165 181 194 198 202 208 229 251 254 274 278 283 307 317 407 414 423 472 491 571 594 626 630 738 816 898 905 917 929 942 982 984 993 1044 1167 1184 1186 1212 1219 1359 1361 1365 1393 1396 1400 1430 1434 1436 1452 1455 1458 2850 2885 2895 2899 2901 2906 2922 2930 2932 2949 2955 2961 2962 2964 2983", "structure_Å": "Al1 0.00 0.00 3.47; C2 -1.39 1.04 4.39; H3 -2.08 0.34 4.89; H4 -0.89 1.59 5.22; C5 -2.18 2.02 3.52; H6 -1.52 2.76 3.04; H7 -2.93 2.59 4.09; H8 -2.72 1.51 2.70; C9 1.43 -1.06 4.31; H10 1.86 -0.42 5.11; H11 0.97 -1.91 4.85; C12 2.55 -1.56 3.39; H13 3.33 -2.13 3.94; H14 3.07 -0.73 2.89; H15 2.17 -2.23 2.60; C16 -1.31 -1.64 2.21; H17 -0.21 -1.63 2.06; H18 -1.76 -0.63 2.27; C19 -1.75 -2.59 3.32; H20 -1.38 -2.33 4.32; H21 -2.85 -2.61 3.42; H22 -1.42 -3.62 3.10; F23 0.64 0.93 2.08; Ti24 -4.22 -2.94 1.31; F25 -4.18 -1.02 1.83; F26 -6.11 -3.29 1.80; F27 -3.92 -4.83 1.81; Al(s) -1.58 -2.09 0.15; Al(s) 0.93 1.20 0.16; Ti(s) -4.09 -2.94 -1.26; Al(s) -6.59 -3.77 0.06; Al(s) -3.89 -0.39 0.05; Al(s) -4.29 -5.51 0.08"}}, "notes": ["Whatever has over nine atoms other than H is in a wider cell than the rest. Each energy is taken against its own cell's clean slab.", "Another path has a saddle in rev-vdW-DF2, at +0.30 eV from this top."], "doubts": ["Some of these results are doubtful; see the notes after them."], "notes_on_the_results": {"doubts": ["TiF3* has a moment in r²SCAN+rVV10 that differs from rev-vdW-DF2's by over 2 μB, so that energy may include the slab's own magnetism."]}, "run_times": ["a search for a fragment's poses with the learned potential PET-MAD (135 atoms): 1,427 s on 16 vCPUs (AMD EPYC).", "a search for a step's saddles with the learned potential PET-MAD (139 atoms): 3,887 s on 16 vCPUs (Intel Xeon).", "rev-vdW-DF2 search for a saddle and its ends in our DFT code, with the learned potential PET-MAD choosing the steps (139 atoms): 2,754 s on 16 vCPUs (AMD EPYC).", "rev-vdW-DF2 relaxation of a slab in our DFT code (112 atoms): 39 s on 16 vCPUs (AMD EPYC).", "rev-vdW-DF2 single point on a slab in our DFT code, with a search for lower electronic states, 3 runs (112 to 139 atoms): 21 to 309 s each on 16 vCPUs (AMD EPYC).", "r²SCAN+rVV10 single point on a slab in our DFT code, with a search for lower electronic states, 2 runs (112 to 139 atoms): 121 to 507 s each on 16 vCPUs (AMD EPYC, Intel Xeon).", "optB88-vdW single point on a slab in our DFT code, with a search for lower electronic states, 2 runs (112 to 139 atoms): 41 to 160 s each on 16 vCPUs (AMD EPYC, Intel Xeon).", "RPBE single point on a slab in our DFT code, with a search for lower electronic states, 2 runs (112 to 139 atoms): 27 to 100 s each on 16 vCPUs (AMD EPYC, Intel Xeon).", "searches for saddles and their ends with a learned potential, and not DFT (139 atoms): 32 s on one shared H100.", "rev-vdW-DF2 force constants of an adsorbate by finite differences in our DFT code, 5 runs (139 atoms): 752 to 1,366 s each on 16 vCPUs (AMD EPYC, Intel Xeon)."]}